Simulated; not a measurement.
{"step": "SiICH2CHCH2* → SiCH2CHCH2* + I*", "face": "CoSi₂(111)", "about": "Part of a network of reactions for the thermal atomic layer deposition of CoSi2 on itself. The slab was cut from the crystal at rev-vdW-DF2's lattice (a = 5.349 Å), and is 10.7 Å thick, with its lowest 50% of atoms held and Si outermost. In rev-vdW-DF2 it had the lowest surface energy of 18 endings of 9 low-index faces that aren't polar, each in its smallest cell, at chemical potentials midway between those of the film's equilibria with its two neighbouring solids. In rev-vdW-DF2's tests of this slab with Cl, CO and an adatom, a finer k-mesh than the energies' moved an energy of adsorption by up to 0.02 eV (1.6%), a wider cell (where the site was the same) by 0.01 eV (1.2%), and more held layers by 0.09 eV (7.5%), where the percentages are of those energies' mean size.", "method": "Plane-wave PAW DFT in our DFT code. rev-vdW-DF2 made the structures and vibrations, from starts that learned potentials proposed, and r²SCAN+rVV10, optB88-vdW and RPBE are single points on those structures. optB88-vdW is close kin to rev-vdW-DF2, so their agreement shows little, and RPBE has no dispersion, so it binds large fragments too weakly. A star marks what is adsorbed. Each fragment is alone in its cell on a clean face, where a film that grows is crowded and rough. Energies are electronic, with no zero-point energy unless they say so. The slab is Co36Si72, with its lowest 54 atoms held, in a cell of 1.12 nm² by 27.5 Å, with a dipole correction. Its k-mesh is 2×2 shifted for structures and 3×3 shifted for energies, which are extrapolated from a Gaussian smearing of 0.2 eV. Each energy had a search for lower electronic states. rev-vdW-DF2's also tested for a magnet, and the other methods have spin only where it found one. Wavenumbers are with the slab held still, so by the reduced mass the stretch of a bond to one of its atoms is too low, by up to about half where that atom is much the lighter. Reactants and products are each at their lowest found, and apart, from runs that aren't among those timed here. Atoms count as bonded within 1.22 times the sum of their covalent radii plus 0.1 Å, and hollows of different stacking aren't told apart.", "search": "The learned potential PET-MAD began 18 scans and 40 guesses with the bonds half made, and refined the lowest, which it also tried at 24 other places. Another learned potential climbed from 32 copies of the lowest tops. DFT tried 3 of the lowest paths, and a lower one may exist. Moves between sites and conformers are taken to be faster than the step. One calculator jumped between all these structures, which is the likely cause of any warning on its trajectory's energy.", "known_errors": ["Against 15 barriers of small molecules on Ru, Rh, Ir and NiAl, derived from measurements (three are those of functionals that match molecular beams, one of them RPBE), the mean absolute error was 0.41 eV (46% of the mean size) in rev-vdW-DF2, 0.50 (55%) in r²SCAN+rVV10, 0.35 (39%) in optB88-vdW and 0.16 (18%) in RPBE. On average rev-vdW-DF2 put the 7 from the gas 0.56 eV (77%) too low, the 5 splittings on the surface 0.29 eV (31%) too low and the 3 recombinations 0.28 eV (22%) too high. In rev-vdW-DF2, 29 differences between them of over 0.2 eV (0.87 on average) were 58% off, and 86% had the right sign. So rev-vdW-DF2 missed our pass mark (0.2 eV and 25%, with differences under 50% off and 85% right in sign). RPBE met it. Trends between faces are barely tested. No measured case had a halogen, a precursor or a large ligand, or was on Mo or a silicide.", "A random 162 steps were searched again on PET-MAD alone, about three times as hard and from another seed. In rev-vdW-DF2 its top was over 0.1 eV lower (about 14% of a typical barrier) in 24, and that much higher in 11. Only 10 of the lower ones were converged saddles that lead to the products, and those were at most 0.5 eV lower.", "As a test of the program alone, VASP made r²SCAN+rVV10 single points on the same structures for 1099 steps of smaller fragments without spin. Its barriers differed from our DFT code's by a mean 0.004 eV (0.6% of their mean size), and by at most 0.03."], "outcome": "The top is a saddle that was converged on DFT's forces, with a negative curvature along its mode. DFT relaxations from its two sides gave the structures before and after it. Those could stop at 0.05 eV/Å, so either may be a shelf and no true minimum.", "top_above_the_reactants_eV": {"rev-vdW-DF2": 0.41, "r²SCAN+rVV10": 0.52, "optB88-vdW": 0.41, "RPBE": 0.38, "range": "0.14 eV, 33% of their mean size (0.11 eV without RPBE)"}, "reaction_energy_eV": {"rev-vdW-DF2": -0.23, "r²SCAN+rVV10": -0.33, "optB88-vdW": -0.16, "RPBE": -0.57, "range": "0.41 eV, 127% of their mean size (0.17 eV without RPBE)", "signs": "agree"}, "rates": {"about": "By transition-state theory, at kT/h over the highest in free energy of the top and the two sides, with no tunnelling, diffusion or count of equivalent paths. Where two fragments meet, a constant is per site, and is to be multiplied by both coverages. The adsorbate's atoms vibrate harmonically on a rigid slab, with imaginary modes and those under 50 cm⁻¹ raised to that, which understates the entropy of what is loosely bound.", "°C": [200, 300, 400], "forward": {"rev-vdW-DF2_zero_point_change_to_the_top_eV": 0.0, "rev-vdW-DF2_prefactor_over_the_top_at_300_°C_per_s": "1.5e+13", "log10_rate_constant_per_s": {"rev-vdW-DF2": [8.8, 9.6, 10.2], "r²SCAN+rVV10": [7.6, 8.6, 9.4], "optB88-vdW": [8.8, 9.6, 10.2], "RPBE": [9.1, 9.8, 10.4], "range": [1.5, 1.2, 1.0], "range_without_RPBE": [1.2, 1.0, 0.8]}}, "backward": {"rev-vdW-DF2_zero_point_change_to_the_top_eV": -0.02, "rev-vdW-DF2_prefactor_over_the_top_at_300_°C_per_s": "6.1e+11", "log10_rate_constant_per_s": {"rev-vdW-DF2": [5.2, 6.3, 7.1], "r²SCAN+rVV10": [3.0, 4.5, 5.6], "optB88-vdW": [5.9, 7.0, 7.7], "RPBE": [1.8, 3.6, 4.8], "range": [4.1, 3.4, 2.9], "range_without_RPBE": [2.9, 2.5, 2.1]}}}, "in_rev-vdW-DF2": {"apart": {"SiICH2CHCH2*": "C to 1 Co and 1 Si; C to 1 Si; Si to 1 Co and 1 Si", "SiCH2CHCH2*": "Si to 3 Co and 4 Si", "I*": "I to 1 Co and 1 Si"}, "along_the_path": {"before": {"eV_against_the_top_on_the_structures_mesh": -0.1, "parting_Si9–I10_Å": 2.79, "bonded": "Si to 1 Co and 2 Si; I to 1 Co and 2 Si"}, "top": {"eV_against_the_top_on_the_structures_mesh": 0.0, "parting_Si9–I10_Å": 3.26, "bonded": "C to 1 Si; Si to 1 Co and 2 Si; I to 1 Co and 1 Si"}, "after": {"eV_against_the_top_on_the_structures_mesh": -0.04, "parting_Si9–I10_Å": 3.62, "bonded": "C to 1 Si; Si to 1 Co and 2 Si; I to 1 Co and 2 Si"}}, "at_the_top": {"bonds_to_the_slab_Å": {"C1–Si(s)": [2.12], "Si9–Co(s)": [2.21], "Si9–Si(s)": [2.35, 2.6], "I10–Co(s)": [2.68], "I10–Si(s)": [2.87]}, "own_bonds_Å": {"C1–C4": 1.41, "C4–C6": 1.44, "C6–Si9": 1.97}, "bader_charge_e": -0.28, "bader_charges_e": {"C1": -0.37, "C4": -0.04, "C6": -0.53, "Si9": 0.67, "I10": -0.27}, "work_function_eV": {"clean": 5.15, "with_it": 4.19}, "d_band_centre_of_the_bonded_atoms_when_clean_eV": -1.26, "largest_move_of_a_slab_atom_Å": 0.17, "wavenumbers_cm-1": "18i 31 75 91 100 126 172 213 215 257 333 426 553 735 757 863 902 970 986 1004 1189 1218 1356 1414 1460 2978 3001 3030 3054 3083", "structure_Å": "C1 0.00 0.00 2.17; H2 1.09 -0.15 2.14; H3 -0.57 -0.91 2.40; C4 -0.49 1.21 2.71; H5 0.14 2.10 2.61; C6 -1.84 1.39 3.18; H7 -1.99 2.25 3.85; H8 -2.33 0.49 3.56; Si9 -2.73 1.88 1.49; I10 -5.93 1.83 2.10; Si(s) -0.29 0.31 0.09; Co(s) -2.20 1.38 -0.60; Si(s) -2.27 3.73 0.13; Si(s) -4.11 0.26 0.00; Co(s) -6.00 1.44 -0.56; Si(s) -6.04 3.73 -0.05"}}, "run_times": ["a search for a fragment's poses with the learned potential PET-MAD (118 atoms): 1,161 s on 16 vCPUs (AMD EPYC).", "a search for a step's saddles with the learned potential PET-MAD (118 atoms): 2,566 s on 16 vCPUs (AMD EPYC).", "rev-vdW-DF2 search for a saddle and its ends in our DFT code, with the learned potential PET-MAD choosing the steps, 2 runs (118 atoms): 573 to 736 s each on 16 vCPUs (AMD EPYC).", "rev-vdW-DF2 relaxation of a slab in our DFT code (108 atoms): 32 s on 16 vCPUs (AMD EPYC).", "rev-vdW-DF2 single point on a slab in our DFT code, with a search for lower electronic states, 3 runs (108 to 118 atoms): 19 to 442 s each on 16 vCPUs (AMD EPYC).", "r²SCAN+rVV10 single point on a slab in our DFT code, with a search for lower electronic states, 2 runs (108 to 118 atoms): 115 to 204 s each on 16 vCPUs (AMD EPYC).", "optB88-vdW single point on a slab in our DFT code, with a search for lower electronic states, 2 runs (108 to 118 atoms): 45 to 66 s each on 16 vCPUs (AMD EPYC).", "RPBE single point on a slab in our DFT code, with a search for lower electronic states, 2 runs (108 to 118 atoms): 34 to 54 s each on 16 vCPUs (AMD EPYC).", "searches for saddles and their ends with a learned potential, and not DFT (118 atoms): 27 s on one shared H100.", "rev-vdW-DF2 force constants of an adsorbate by finite differences in our DFT code, 2 runs (118 atoms): 599 to 663 s each on 16 vCPUs (AMD EPYC)."]}